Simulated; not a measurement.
{"formula": "Sr2Pt3GaAl4", "space_group": "P-4m2", "property": "relaxed structure and formation energy", "method": {"name": "r²SCAN", "program": "our DFT code", "known_error": "On alloys and other crystals with few anions or none in our tests, it missed measured formation enthalpies by 0.05 eV per atom and volumes by 1.5% on average. Its competing phases and elements may have used any of our builds. Put on one zero, their energies agreed within 0.13 meV per atom in nine of ten, but about one magnetic run in fifty ended in another state."}, "notes": ["A learned potential took the relaxation's first steps, and DFT finished it. No distortion of lower symmetry was looked for, except any that an order of spins or orbitals brings, so the crystal may be unstable against one.", "The values with spin–orbit coupling rest on a further run, with no atom moved. All the others leave it out. In our tests on six compounds, our DFT code and VASP differed by 0.01 eV per atom on average in the coupling's effect on the formation energy.", "The hull is built from a list of measured and predicted phases of these elements, in the same method. Most of those were relaxed by a learned potential and then loosely by DFT, which in a few left the potential's cell as it was.", "In our tests the cohesive energies of 22 transition metals missed by 0.4 eV per atom on average, and a compound carries its elements' errors in proportion.", "The states at the Fermi level are averaged over about 0.1 eV.", "A label such as Pt1 counts that element's sites, in the structure's order.", "The formation energy is relative to fcc Sr (ferromagnetic in r²SCAN, unlike the real metal; the moments lower that metal by about 8 meV per Sr atom), fcc Pt, α-Ga and fcc Al.", "Our list of phases has no other structure of this formula, so none was compared."], "values": {"formation_energy_eV_per_atom": -0.904, "energy_above_hull_meV_per_atom": 59, "cohesive_energy_eV_per_atom": 4.69, "band_gap_eV": 0.0, "states_at_fermi_level_per_eV_per_atom": 0.48, "unenhanced_sommerfeld_coefficient_mJ_per_K2_per_mol_of_atoms": 1.13, "density_g_per_cm3": 7.8, "volume_Å3_per_atom": 19.96, "magnetic_order": "none", "formation_energy_with_spin_orbit_eV_per_atom": -0.888, "band_gap_with_spin_orbit_eV": 0.0, "states_at_fermi_level_with_spin_orbit_per_eV_per_atom": 0.46, "dimensions_of_bonding": 3, "is_polar": false, "nearest_neighbours_Å": {"Pt–Al": 2.55, "Ga–Al": 2.58, "Sr–Al": 3.3}, "neighbours": {"Sr": "8 Al (4 at 3.30 and 4 at 3.45 Å), 6 Pt (4 at 3.35 and 2 at 3.40 Å) and 2 Ga at 3.40 Å", "Pt1": "4 Al at 2.58 Å, 4 Ga at 3.07 Å and 4 Sr at 3.40 Å [distorted cuboctahedron]", "Pt2": "5 Al (4 at 2.55 and 1 at 2.56 Å) and 4 Sr at 3.35 Å", "Ga": "4 Al at 2.58 Å, 4 Pt at 3.07 Å and 4 Sr at 3.40 Å [distorted cuboctahedron]", "Al1 and Al2": "4 Pt at 2.55 Å, 4 Al at 3.07 Å and 4 Sr at 3.45 Å [distorted cuboctahedron]", "Al3": "3 Pt (1 at 2.56 and 2 at 2.58 Å), 2 Ga at 2.58 Å and 4 Sr at 3.30 Å"}, "lowest_mixture_of_other_formulas": [{"formula": "Sr4Pt9Al13", "space_group": "P-6m2", "share_of_atoms": 0.52, "formation_energy_eV_per_atom": -1.025, "structure_is_by_analogy": true}, {"formula": "SrPt2Al2", "space_group": "I4/mmm", "share_of_atoms": 0.25, "formation_energy_eV_per_atom": -1.071, "structure_is_from": "OQMD"}, {"formula": "SrGa2", "space_group": "P6/mmm", "share_of_atoms": 0.15, "formation_energy_eV_per_atom": -0.602, "structure_is_from": "the Materials Project"}, {"formula": "SrPtAl2", "space_group": "Cmcm", "share_of_atoms": 0.08, "formation_energy_eV_per_atom": -0.888, "structure_is_by_analogy": true}], "energy_above_that_mixture_meV_per_atom": 59}, "structure": {"cell": {"a": 4.343, "c": 10.582}, "sites": [["Sr", "2g", 0, 0.5, 0.2471], ["Pt", "1a", 0, 0, 0], ["Pt", "2g", 0, 0.5, 0.6259], ["Ga", "1b", 0.5, 0.5, 0], ["Al", "1c", 0.5, 0.5, 0.5], ["Al", "1d", 0, 0, 0.5], ["Al", "2g", 0, 0.5, 0.8681]], "relaxed_in": "r²SCAN", "before_relaxation": {"source": "a calculated one from the Alexandria database", "space_group": "P-4m2", "cell": {"a": 4.36, "c": 10.709}, "sites": [["Sr", "2g", 0, 0.5, 0.2487], ["Pt", "1a", 0, 0, 0], ["Pt", "2g", 0, 0.5, 0.626], ["Ga", "1b", 0.5, 0.5, 0], ["Al", "1c", 0.5, 0.5, 0.5], ["Al", "1d", 0, 0, 0.5], ["Al", "2g", 0, 0.5, 0.866]]}}, "notes_on_the_results": {"notes": ["No lower state came from starting with parallel spins."]}, "run_times": {"relaxation_and_ground_state": ["The learned potential PET-MAD, first guess at the structure, which DFT may not use (10 atoms): 17 s on 4 vCPUs (AMD EPYC).", "Our DFT code, r²SCAN single point, 5 runs (10 atoms): from 11 s (192 k-points, light settings) to 22 s (432 k-points) on 4 vCPUs (AMD EPYC), summing to 89 s.", "Our DFT code, r²SCAN relaxation (10 atoms, 196 k-points, 6 steps): 13 s on 16 vCPUs (AMD EPYC).", "Our DFT code, r²SCAN single point with band energies (10 atoms, 256 k-points, bands at 115 k-points): 11 s on 16 vCPUs (AMD EPYC).", "Our DFT code, r²SCAN single point with density of states (10 atoms, 147 k-points, 1,176-point k-mesh for the density of states): 7 s on 16 vCPUs (AMD EPYC).", "Our DFT code, r²SCAN+SOC single point with density of states (10 atoms, 147 k-points, 1,176-point k-mesh for the density of states): 34 s on 16 vCPUs (AMD EPYC).", "Together these used 24 vCPU-minutes."]}}